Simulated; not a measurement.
{"formula": "CuAlTe2", "space_group": "I-42d", "property": "thermal expansion", "method": {"name": "the quasi-harmonic approximation to first order (Grüneisen's relation), by finite displacements in r²SCAN+rVV10", "program": "The DFT code for the forces and stresses, with our own scripts for the phonons and their sums", "known_error": "In our test of r²SCAN on 31 insulators without moments, mostly simple and all bonded in three dimensions, the mean coefficient near 300 K was typically 9% from the measured one, and nine in ten were within 20%, while the seven whose axes were compared, all uniaxial, were typically 1 × 10⁻⁶/K off along an axis and 4 at worst, which a crystal that expands more may exceed."}, "notes": ["The phonons are frozen waves at 3 special wavevectors, in supercells of up to 16 atoms, with the crystal pulled and pushed by up to 0.8%.", "The modes and the stiffness are kept as at 0 K, so above 300 K a real crystal's coefficient usually rises further than these do.", "The full quasi-harmonic approximation, which lets the crystal soften as it swells, tends to overshoot in insulators. Here the full approximation takes each frequency as a straight line in the strain. In our test on seven cubic crystals, a fifth to a third of its rise over the first-order value came from that simplification.", "The listed modes are at the volume of 0 K, and their Grüneisen parameters are for pressure from all sides. A single mode's is less sure than a group's, above all at a low frequency.", "Left out are defects, melting and other changes of phase, and any anharmonicity beyond the modes' shift with strain.", "A mean coefficient is over the directions, and at one temperature unless a range is named. The bulk moduli are Reuss's bound. Those at 0 and 300 K are the static lattice's at those temperatures' volumes, so they have only the softening that comes from swelling. The modes are grouped by frequency, and their Grüneisen parameters are weighted by heat capacity. Those, the thermal pressures and any compliances are at the volume of 0 K with zero-point motion, and the mean coefficient is the thermal pressure over three times the modulus there.", "Wavevectors q are in the reciprocal axes of the conventional cell.", "The values leave out spin–orbit coupling.", "The remaining notes are on the crystal's structure and ground state.", "r²SCAN+rVV10 puts Cu's and Ag's filled d levels too high, so such a compound's gap is typically 0.6 to 1.1 eV too narrow, and can close.", "With spin–orbit coupling a gap in r²SCAN+rVV10 is usually too narrow, so it needn't be nearer the real one than the gap without."], "values": {"mean_linear_expansion_at_300_K_1e-6_per_K": 8.0, "expansion_by_axis_at_300_K_1e-6_per_K": {"a": 8.6, "b": 8.6, "c": 6.9}, "thermal_pressure_by_axis_at_300_K_MPa_per_K": {"a": 1.4, "b": 1.4, "c": 1.4}, "compliances_at_0_K_per_TPa": {"S11 + S12": 13.8, "S13": -8.0, "S33": 21.6}, "mean_linear_expansion_by_temperature_1e-6_per_K": {"100 K": 4.3, "200 K": 7.2, "300 K": 8.0, "400 K": 8.4, "500 K": 8.5, "700 K": 8.7, "1000 K": 8.8, "1300 K": 8.8}, "mean_linear_expansion_from_300_to_1000_K_1e-6_per_K": 8.6, "fully_quasi_harmonic_expansion_at_300_K_1e-6_per_K": 8.4, "mean_gruneisen_parameter_at_300_K": 0.97, "mean_frequency_by_third_of_the_modes_cm-1": {"lowest": 63, "middle": 142, "highest": 275}, "gruneisen_parameter_by_third_of_the_modes": {"lowest": -0.5, "middle": 1.9, "highest": 1.7}, "part_of_mean_expansion_by_third_of_the_modes_1e-6_per_K": {"lowest": -1.6, "middle": 5.4, "highest": 4.2}, "thermal_pressure_at_300_K_MPa_per_K": 1.4, "zero_point_swelling_percent_of_volume": 0.42, "volume_at_300_K_Å3_per_atom": 27.26, "density_at_300_K_g_per_cm3": 5.27, "static_bulk_modulus_GPa": 59, "bulk_modulus_at_0_K_GPa": 58, "bulk_modulus_at_300_K_GPa": 57, "heat_capacity_at_constant_pressure_at_300_K_J_per_K_mol_atoms": 23.6, "specific_heat_at_300_K_J_per_g_K": 0.273, "calculated_wavevectors": [{"at": "q = (0, 0, 1)", "percent_of_zone": 25.0, "modes_as_cm-1_and_gruneisen_parameter": [[49, -0.9], [49, -0.9], [56, -0.5], [56, -0.5], [65, -0.9], [65, -0.9], [67, -1.3], [67, -1.3], [102, 1.3], [102, 1.3], [150, 1.4], [150, 1.4], [152, 2.6], [152, 2.6], [168, 2.7], [168, 2.7], [168, 2.5], [168, 2.5], [288, 1.6], [288, 1.6], [316, 1.21], [316, 1.21], [336, 1.08], [336, 1.08]]}, {"at": "q = (1/2, 0, 1/2)", "percent_of_zone": 50.0, "modes_as_cm-1_and_gruneisen_parameter": [[50, -0.4], [53, -0.4], [60, -0.3], [65, -0.1], [66, -0.1], [75, -0.5], [87, 0.0], [88, 0.0], [105, 1.4], [106, 1.3], [127, 1.6], [137, 1.3], [154, 2.5], [159, 2.3], [161, 2.4], [168, 2.5], [170, 2.57], [172, 2.53], [288, 1.48], [292, 1.59], [302, 1.33], [312, 1.24], [316, 1.26], [335, 1.08]]}, {"at": "q = (1/2, 1/2, 0)", "percent_of_zone": 25.0, "modes_as_cm-1_and_gruneisen_parameter": [[45, -1.4], [45, -1.4], [48, -1.3], [48, -1.3], [56, -0.7], [56, -0.7], [81, 0.1], [81, 0.1], [120, 1.4], [120, 1.4], [139, 1.2], [139, 1.2], [158, 2.4], [158, 2.4], [163, 2.5], [163, 2.5], [171, 2.56], [171, 2.56], [294, 1.49], [294, 1.49], [312, 1.27], [312, 1.27], [327, 1.16], [327, 1.16]]}]}, "measured": ["Measured: density 5.5 g/cm³ (chalcopyrite).", "Measured: linear thermal expansion coefficient 9.13 10⁻⁶/K (chalcopyrite, powder, 298 K, average over directions, (2a+c)/3, X-ray diffraction).", "Measured: linear thermal expansion coefficient 5.67 10⁻⁶/K (chalcopyrite, powder, along c, 298 K, X-ray diffraction)."], "structure": {"cell": {"a": 6.014, "c": 11.955}, "sites": [["Cu", "4a", 0, 0, 0], ["Al", "4b", 0, 0, 0.5], ["Te", "8d", 0.2408, 0.25, 0.125]], "relaxed_in": "r²SCAN+rVV10", "starting_structure": "a calculated one from the Materials Project"}, "ground_state": {"method": "r²SCAN+rVV10", "program": "dft", "energy_above_hull_meV_per_atom": 0, "magnetic_order": "none"}, "notes_on_the_results": {"notes": ["As a check, a set that samples the zone more coarsely (2 special wavevectors, in supercells of up to 16 atoms) gives a mean coefficient of 8.1 × 10⁻⁶/K and a mean Grüneisen parameter of 0.98. Along an axis the two sets' coefficients differ by up to 0.1 × 10⁻⁶/K. Both sets were chosen by the learned potentials PET-OMAD and PET-MAD, which give 7.5 and 7.3 × 10⁻⁶/K for the mean coefficient, on structures that the potentials relaxed and DFT didn't.", "In the coarser set of wavevectors, the Grüneisen parameters of the groups of modes differ by up to 0.03, and their mean frequencies by up to 1%.", "Modes with a negative Grüneisen parameter cancel 16% of what the rest adds to the mean coefficient. In the coarser set that share is 17%.", "In DFT the crystal has no imaginary mode at the wavevectors that were calculated for these numbers, near the volume that zero-point motion gives it. It is stable throughout the zone in the learned potentials PET-OMAD, PET-MAD and PET-OMat, on structures that the potentials relaxed and DFT didn't.", "A separate calculation of its harmonic spectrum, by frozen waves, found no imaginary mode at its own wavevectors."]}, "run_times": {"this_property": ["The learned potential PET-OMAD, relaxation, and quasi-harmonic phonons in supercells (8-atom unit cell): 82 s on 4 vCPUs (Intel Xeon).", "The learned potential PET-MAD, relaxation, and quasi-harmonic phonons in supercells (8-atom unit cell): 2.2 min on 4 vCPUs (Intel Xeon).", "The learned potential PET-OMat, relaxation, and quasi-harmonic phonons in supercells (8-atom unit cell): 2.4 min on 4 vCPUs (AMD EPYC).", "r²SCAN+rVV10 single point, 12 runs (8 atoms, 5×5×5 k-mesh): 14 to 18 s each on 4 vCPUs (AMD EPYC), summing to 3.2 min.", "r²SCAN+rVV10 single point, 92 runs (16 atoms, 60 k-points): 12 to 29 s each on 16 vCPUs (AMD EPYC), summing to 30 min.", "Together these used 8.6 vCPU-hours."]}}